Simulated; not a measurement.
{"material": "amorphous HfSiO₄", "defect": "Ir in place of Hf", "method": "These results are calculated by density functional theory, in the hybrid HSE06 unless a key names another functional. The film is modelled by 6 periodic cells, with no surface, which were chosen from 8 for a low energy, a wide gap and few dangling bonds. First the learned potential PET-MAD-S 1.6 quenched them from the melt at about 70 K/ps, with springs to keep hot anions from pairing. r²SCAN then aged each by keeping whichever of over 100 local disturbances lowered it, and r²SCAN+rVV10 relaxed it to zero stress. Plain r²SCAN then relaxed its atoms once more. Each site is a random Hf atom of a cell. The film only relaxes about the defect, and isn't melted or annealed with it, so an impurity that was there during growth may be bonded otherwise. Our plane-wave PAW DFT code relaxed each charge at fixed volume and spin, first in r²SCAN (500 eV) from distorted starts and from the neighbouring charges' structures, and then in HSE06 (450 eV) from the best of those, at Γ. Spin–orbit coupling and zero-point motion are left out. Charged cells have Kumagai and Oba's correction, and vertical levels that of Gake et al., both in our own code, with the film's dielectric constants from perturbation theory in r²SCAN, at Γ in one to three of its cells.", "known_error": "In our tests, mostly on vacancies, H and main-group guests in oxides and nitrides, a site's thermodynamic level in HSE06 moved by 0.05 eV in VASP at the same structures (root mean square), by 0.2 in a cell four times as large, and by 0.2 with 60% more starts, which moved a mean of six sites by 0.1. Most hardly moved, and a few by 1 eV or more. Those starts moved HSE06's vertical levels by 0.4 eV, and formation energies in both HSE06 and r²SCAN by 0.2, apart from two sites in Si₃N₄. Where we compared them, HSE06's gaps of such cells lay from about 1.5 eV under measured ones (SiO₂ and AlN) to about 1 over (Nb₂O₅), so whether a level near an edge is in a real film's gap isn't settled.", "check_against_measurements": "In HSE06, eleven vertical levels in amorphous oxides were 0.9 eV from measured absorption, photoemission and detrapping energies (root mean square), which misses our bar of 0.6, though an absorption also has the attraction that these leave out. The error in a change was 1.2 eV, against 2.1 for predicting none. HSE06's thermodynamic levels in two silicate glasses failed against redox potentials in melts: under 80% of pairs were in order, and changes were worse than predicting none. A melt compensates each charge and these cells don't, and the errors follow the defect's charge, by about 1 eV for each unit.", "definitions": "A level is the Fermi level at which two relaxed charges are equal in energy, whatever barrier lies between them. A vertical level keeps the atoms of its first charge, and has no attraction between electron and hole. Each method's edges are its own highest filled and lowest empty levels of the same cell with nothing added. They can be tail states, and they and the film's own traps can lie on the miscoordinated atoms that a fast quench leaves. U is the level at which a charge gains an electron less that at which it loses one. It is given only at sites where every carrier is on or beside the defect, and the spin on the Ir changes in both steps with no bond between anions made or broken, so its mean needn't be the difference of the mean levels. A carrier counts as spread if under about half of it lies in a sphere of 15 atoms' volume. So small a cell can't hold a shallow, hydrogen-like state. A state with no unpaired electron is spin-restricted. Each method has its own state of each charge, which is the lowest that it found, except that one with a spread carrier has to be 0.7 eV lower to count, and one with a carrier trapped elsewhere 0.5 eV. Charges that weren't tried can be lower, as the film itself can trap further carriers. A bond is any contact within 0.45 Å of the covalent radii's sum that no third atom bridges at over 80°. Formation energies have the Fermi level at the method's own valence edge, and exchange atoms with fcc Ir and hcp Hf. They leave out what the glass itself gained, where undoing the defect shows a gain. If the Ir held all the change, its formal valence would be the charge plus 4. An atom's spin or share is that in its Voronoi cell.", "charges_tried": ["+1", "0", "−1", "−2", "−3"], "site": "3 of 6", "place_angstrom": [9.59, 0.59, 2.69], "bonds_of_the_Hf_that_was_there_in_r2scan": "O at 1.94, O at 2.05, O at 2.09, O at 2.23, O at 2.29, O at 2.34, O at 2.37 Å", "the_host_cells_atoms_by_number_of_bonds_in_r2scan": {"Hf": {"5": 3, "6": 9, "7": 6}, "O": {"2": 35, "3": 35, "4": 2}, "Si": {"4": 18}}, "structure_before_relaxing_made_from_the_r2scan_host": {"lattice_angstrom": [[11.518, -0.113, 0.34], [-0.113, 11.461, 0.199], [0.34, 0.199, 11.289]], "positions_angstrom": {"Hf1": [7.66, 9.2, 2.18], "Hf2": [6.88, 6.23, 3.73], "Hf3": [9.66, 10.24, 7.6], "Hf4": [7.88, 3.55, 4.8], "Hf5": [10.28, 5.76, 9.98], "Hf6": [1.87, 8.16, 2.47], "Hf7": [10.61, 1.58, 5.61], "Hf8": [9.3, 8.92, 10.45], "Hf9": [7.27, 6.75, 11.38], "Hf10": [7.3, 0.22, 5.04], "Hf11": [2.53, 3.62, 5.85], "Hf12": [1.2, 1.51, 1.29], "Hf13": [2.42, 6.29, 8.42], "Hf14": [11.29, 7.45, 7.28], "Hf15": [5.84, 5.38, 6.86], "Hf16": [1.48, 0.86, 7.5], "Hf17": [4.98, 1.98, 6.75], "O18": [6.54, 9.59, 6.0], "O19": [5.34, 0.03, 6.17], "O20": [5.98, 5.49, 8.83], "O21": [7.21, 1.67, 10.68], "O22": [5.86, 9.75, 2.57], "O23": [10.62, 7.07, 11.47], "O24": [10.53, 7.1, 2.91], "O25": [0.44, 6.56, 8.76], "O26": [6.72, 6.99, 5.91], "O27": [11.37, 9.42, 6.47], "O28": [9.76, 3.47, 5.84], "O29": [6.53, 2.09, 5.36], "O30": [7.47, 4.14, 2.76], "O31": [2.27, 10.68, 8.38], "O32": [4.5, 3.94, 6.6], "O33": [4.78, 9.69, 8.24], "O34": [9.92, 5.5, 7.9], "O35": [4.1, 11.14, 3.84], "O36": [10.92, 6.75, 5.5], "O37": [9.6, 9.0, 1.24], "O38": [0.94, 3.48, 1.36], "O39": [8.79, 10.44, 9.35], "O40": [4.07, 6.64, 6.83], "O41": [8.59, 7.06, 9.86], "O42": [3.47, 5.2, 9.66], "O43": [3.64, 10.18, 10.57], "O44": [4.86, 0.98, 9.79], "O45": [3.94, 9.11, 5.83], "O46": [4.98, 6.28, 3.23], "O47": [0.95, 9.36, 3.75], "O48": [2.9, 8.11, 9.14], "O49": [2.88, 7.24, 4.4], "O50": [5.47, 6.03, 11.29], "O51": [6.28, 4.71, 4.91], "O52": [9.72, 2.86, 8.24], "O53": [4.51, 0.02, 1.01], "O54": [0.67, 8.42, 0.95], "O55": [7.76, 8.18, 4.07], "O56": [0.88, 2.35, 5.79], "O57": [3.36, 9.27, 2.07], "O58": [7.47, 6.99, 1.95], "O59": [11.11, 0.34, 1.5], "O60": [1.78, 7.71, 6.72], "O61": [3.01, 4.6, 4.2], "O62": [3.63, 1.87, 4.95], "O63": [3.06, 2.02, 7.4], "O64": [8.87, 5.54, 4.36], "O65": [5.37, 3.51, 10.48], "O66": [1.83, 4.95, 7.04], "O67": [8.08, 4.77, 0.2], "O68": [8.18, 10.69, 3.71], "O69": [2.5, 6.3, 2.16], "O70": [0.56, 1.94, 8.87], "O71": [9.82, 1.42, 10.4], "O72": [8.67, 0.18, 6.36], "O73": [10.49, 8.63, 8.75], "O74": [10.81, 3.91, 10.33], "O75": [2.63, 1.03, 11.13], "O76": [8.84, 8.62, 6.59], "O77": [10.95, 2.26, 3.45], "O78": [10.83, 11.32, 4.65], "O79": [7.52, 8.84, 11.43], "O80": [8.19, 11.25, 1.25], "O81": [11.07, 0.33, 7.19], "O82": [8.67, 1.66, 4.22], "O83": [1.79, 11.28, 5.4], "O84": [9.98, 4.26, 1.9], "O85": [8.54, 2.22, 1.32], "O86": [6.26, 2.34, 8.23], "O87": [11.47, 4.84, 3.86], "O88": [7.74, 4.32, 6.9], "O89": [2.12, 1.01, 2.9], "Si90": [3.19, 7.68, 5.93], "Si91": [7.57, 8.34, 5.68], "Si92": [10.4, 6.05, 4.17], "Si93": [11.27, 3.71, 2.73], "Si94": [9.3, 4.13, 7.3], "Si95": [10.69, 7.78, 1.45], "Si96": [8.47, 3.89, 1.51], "Si97": [5.95, 2.17, 9.79], "Si98": [3.33, 9.64, 9.08], "Si99": [4.42, 10.41, 2.42], "Si100": [5.05, 9.92, 6.68], "Si101": [5.02, 5.05, 10.07], "Si102": [3.41, 5.94, 3.43], "Si103": [0.46, 10.37, 4.87], "Si104": [4.0, 0.22, 10.91], "Si105": [8.57, 1.3, 11.39], "Si106": [2.99, 0.63, 4.18], "Si107": [10.66, 2.5, 9.55], "Ir108": [9.59, 0.59, 2.69]}}, "gap_in_hse06_ev": 6.04, "gap_in_r2scan_ev": 4.88, "levels": [{"charges": "+1/0", "above_valence_edge_in_hse06_ev": 1.76, "below_conduction_edge_in_hse06_ev": 4.28, "above_valence_edge_in_r2scan_ev": 1.2}, {"charges": "0/−1", "above_valence_edge_in_hse06_ev": 2.14, "below_conduction_edge_in_hse06_ev": 3.9, "above_valence_edge_in_r2scan_ev": 1.38}, {"charges": "−1/−2", "above_valence_edge_in_hse06_ev": 3.49, "below_conduction_edge_in_hse06_ev": 2.54, "above_valence_edge_in_r2scan_ev": 2.77}, {"charges": "−2/−3", "above_valence_edge_in_hse06_ev": 4.93, "below_conduction_edge_in_hse06_ev": 1.1, "above_valence_edge_in_r2scan_ev": 4.03}], "vertical_levels": [{"from_charge": "+1", "to_charge": "0", "above_valence_edge_in_hse06_ev": 2.98, "below_conduction_edge_in_hse06_ev": 3.05}, {"from_charge": "0", "to_charge": "+1", "above_valence_edge_in_hse06_ev": 0.44, "below_conduction_edge_in_hse06_ev": 5.6}, {"from_charge": "0", "to_charge": "−1", "above_valence_edge_in_hse06_ev": 3.79, "below_conduction_edge_in_hse06_ev": 2.24}, {"from_charge": "−1", "to_charge": "0", "above_valence_edge_in_hse06_ev": 0.68, "below_conduction_edge_in_hse06_ev": 5.36}, {"from_charge": "−1", "to_charge": "−2", "above_valence_edge_in_hse06_ev": 4.53, "below_conduction_edge_in_hse06_ev": 1.51}, {"from_charge": "−2", "to_charge": "−1", "above_valence_edge_in_hse06_ev": 2.45, "below_conduction_edge_in_hse06_ev": 3.59}, {"from_charge": "−2", "to_charge": "−3", "above_valence_edge_in_hse06_ev": 5.73, "below_conduction_edge_in_hse06_ev": 0.3}, {"from_charge": "−3", "to_charge": "−2", "above_valence_edge_in_hse06_ev": 2.99, "below_conduction_edge_in_hse06_ev": 3.05}], "u_by_charge_in_hse06_ev": {"0": 0.38, "−1": 1.36, "−2": 1.44}, "states_in_hse06": [{"charge": "+1", "unpaired_electrons": 2, "carriers": "on or beside the defect", "lowest_of_the_charges_tried_at_fermi_levels": "below 1.76 eV", "formation_energy_in_r2scan_ev": 8.99, "correction_included_in_hse06_ev": 0.1, "bonds_of_the_added_Ir": "O at 1.79, O at 1.94, O at 1.94, O at 1.95, O at 2.10, O at 2.15 Å", "atoms_with_most_spin": [{"atom": "Ir108", "spin": 1.07}, {"atom": "O59", "spin": 0.57, "from_the_added_atom_angstrom": 1.8, "bonds": "Ir at 1.79, Hf at 2.10 Å"}, {"atom": "O82", "spin": 0.14, "from_the_added_atom_angstrom": 1.9, "bonds": "Ir at 1.94, Hf at 2.08, Hf at 2.17 Å"}], "unpaired_electrons_tried_in_either_method": [0, 2, 4], "starts": {"HSE06": 1, "r²SCAN": 19}, "largest_force_ev_per_angstrom": 0.025, "relaxed_positions_of_atoms_that_moved_over_0.15_angstrom": {"Hf3": [9.68, 10.2, 7.41], "Hf4": [7.79, 3.34, 4.4], "Hf5": [10.2, 5.75, 9.8], "Hf7": [10.58, 1.64, 5.82], "Hf8": [9.37, 8.92, 10.27], "Hf9": [7.21, 6.88, 11.24], "Hf10": [7.18, 0.16, 4.93], "Hf12": [0.84, 0.63, 2.0], "Hf14": [11.29, 7.43, 7.1], "O20": [5.77, 5.73, 8.9], "O21": [6.69, 1.53, 10.76], "O23": [10.68, 7.09, 11.28], "O24": [10.64, 6.96, 2.74], "O25": [0.37, 6.57, 8.59], "O27": [11.41, 9.43, 6.17], "O28": [9.39, 3.44, 5.74], "O29": [6.84, 2.02, 5.66], "O30": [7.37, 4.23, 2.5], "O34": [9.92, 5.43, 7.73], "O35": [4.32, 11.11, 3.95], "O36": [11.03, 6.64, 5.3], "O38": [0.46, 2.57, 1.82], "O39": [8.73, 10.36, 9.11], "O41": [8.6, 7.14, 9.7], "O42": [3.31, 5.33, 9.8], "O43": [3.8, 10.25, 10.58], "O44": [4.06, 1.45, 10.32], "O47": [1.03, 9.88, 3.42], "O50": [5.38, 6.27, 11.34], "O51": [6.48, 4.62, 4.94], "O52": [9.89, 2.72, 7.9], "O53": [4.42, 0.0, 1.14], "O57": [3.48, 9.18, 2.2], "O59": [10.39, 0.33, 1.64], "O62": [3.83, 1.91, 5.01], "O64": [8.86, 5.51, 4.15], "O65": [5.3, 3.76, 10.62], "O67": [8.04, 4.93, -0.01], "O68": [8.35, 10.72, 3.58], "O70": [0.42, 1.78, 8.98], "O71": [9.38, 1.42, 10.07], "O72": [8.86, 0.22, 5.95], "O73": [10.57, 8.71, 8.56], "O74": [10.54, 3.84, 10.12], "O75": [2.17, 0.25, 11.73], "O76": [8.94, 8.49, 6.46], "O77": [9.78, 2.28, 3.59], "O78": [11.28, 11.73, 4.65], "O80": [7.85, 11.3, 1.09], "O82": [7.31, 1.5, 3.35], "O83": [2.03, 11.26, 5.51], "O84": [9.91, 4.12, 1.66], "O85": [8.29, 2.33, 0.94], "O86": [5.8, 2.17, 8.52], "O87": [11.27, 4.53, 3.77], "O88": [7.59, 4.32, 7.43], "O89": [2.4, 1.08, 3.03], "Si92": [10.41, 5.92, 4.01], "Si93": [10.83, 3.36, 2.75], "Si94": [9.15, 4.08, 7.25], "Si95": [10.75, 7.73, 1.3], "Si96": [8.35, 3.98, 1.25], "Si97": [5.42, 2.26, 10.06], "Si101": [4.86, 5.26, 10.18], "Si103": [0.65, 10.56, 4.84], "Si104": [3.69, 0.16, 11.21], "Si105": [8.19, 1.33, 11.12], "Si106": [3.23, 0.63, 4.29], "Si107": [10.52, 2.4, 9.41], "Ir108": [8.81, 0.84, 2.32]}}, {"charge": "0", "unpaired_electrons": 1, "carriers": "on or beside the defect", "lowest_of_the_charges_tried_at_fermi_levels": "above 1.76 eV and below 2.14 eV", "formation_energy_in_r2scan_ev": 10.19, "bonds_of_the_added_Ir": "O at 1.89, O at 1.98, O at 2.00, O at 2.04, O at 2.08, O at 2.22 Å", "atoms_with_most_spin": [{"atom": "Ir108", "spin": 0.62}, {"atom": "O59", "spin": 0.22, "from_the_added_atom_angstrom": 1.9, "bonds": "Ir at 1.89, Hf at 1.97 Å"}], "other_minima": [{"uncorrected_energy_over_this_in_hse06_ev": 0.1, "unpaired_electrons": 1}, {"uncorrected_energy_over_this_in_hse06_ev": 0.23, "unpaired_electrons": 3}], "unpaired_electrons_tried_in_either_method": [1, 3, 5], "starts": {"HSE06": 3, "r²SCAN": 20}, "largest_force_ev_per_angstrom": 0.061, "relaxed_positions_of_atoms_that_moved_over_0.15_angstrom": {"Hf2": [6.83, 6.36, 3.8], "Hf7": [10.56, 1.66, 5.78], "Hf8": [9.0, 9.09, 10.39], "Hf9": [7.33, 6.58, 11.47], "O23": [10.92, 6.5, 11.78], "O24": [10.59, 7.2, 3.01], "O28": [9.79, 3.61, 5.79], "O30": [7.45, 3.78, 2.78], "O37": [9.54, 8.67, 1.04], "O39": [8.43, 10.42, 9.1], "O41": [8.76, 7.02, 10.09], "O52": [9.84, 2.78, 8.05], "O67": [8.0, 4.5, 0.27], "O68": [8.17, 10.95, 3.4], "O71": [9.8, 1.31, 10.26], "O77": [11.08, 2.25, 3.53], "O79": [7.33, 8.67, 11.42], "O80": [8.11, 10.76, 0.62], "O82": [8.76, 1.72, 4.36], "O84": [9.91, 3.95, 1.91], "O85": [8.6, 1.81, 1.38], "Si95": [10.72, 7.59, 1.42], "Si96": [8.41, 3.55, 1.52], "Si105": [8.61, 1.05, 11.3], "Ir108": [9.79, 0.78, 2.95]}}, {"charge": "−1", "unpaired_electrons": 2, "carriers": "on or beside the defect", "lowest_of_the_charges_tried_at_fermi_levels": "above 2.14 eV and below 3.49 eV", "formation_energy_in_r2scan_ev": 11.57, "correction_included_in_hse06_ev": 0.23, "bonds_of_the_added_Ir": "O at 1.82, O at 1.91, O at 2.06, O at 2.08 Å", "atoms_with_most_spin": [{"atom": "Ir108", "spin": 1.35}, {"atom": "O59", "spin": 0.35, "from_the_added_atom_angstrom": 1.8, "bonds": "Ir at 1.82, Hf at 1.98 Å"}, {"atom": "O68", "spin": 0.19, "from_the_added_atom_angstrom": 1.9, "bonds": "Ir at 1.91, Hf at 2.05, Hf at 2.27 Å"}], "unpaired_electrons_tried_in_either_method": [0, 2, 4], "starts": {"HSE06": 1, "r²SCAN": 30}, "largest_force_ev_per_angstrom": 0.014, "relaxed_positions_of_atoms_that_moved_over_0.15_angstrom": {"Hf5": [10.41, 5.69, 10.1], "Hf7": [10.7, 1.67, 5.32], "Hf8": [9.21, 9.0, 10.32], "O21": [7.17, 1.26, 10.56], "O22": [5.89, 9.79, 2.4], "O23": [10.9, 6.54, 11.8], "O24": [10.34, 7.28, 3.01], "O37": [9.61, 8.73, 0.95], "O38": [0.86, 3.55, 1.2], "O39": [8.84, 10.55, 9.25], "O41": [8.77, 7.02, 9.98], "O43": [3.48, 10.28, 10.52], "O44": [4.71, 1.07, 9.76], "O52": [9.58, 2.93, 8.43], "O59": [11.17, 0.16, 1.57], "O65": [5.57, 3.45, 10.46], "O70": [0.39, 1.77, 8.8], "O71": [9.8, 1.53, 10.64], "O72": [8.44, 0.01, 6.46], "O74": [11.0, 3.85, 10.34], "O77": [11.37, 2.36, 3.52], "O78": [10.81, 11.19, 4.51], "O80": [8.3, 11.1, 1.22], "O81": [11.03, 0.35, 6.9], "O82": [8.76, 1.73, 4.43], "O84": [9.81, 3.84, 2.0], "O85": [7.9, 2.24, 1.28], "O87": [11.42, 5.01, 3.63], "O89": [2.25, 1.08, 2.82], "Si95": [10.7, 7.62, 1.45], "Si96": [8.27, 3.79, 1.55], "Si104": [3.87, 0.3, 10.88], "Si105": [8.48, 1.25, 11.49], "Ir108": [9.74, -0.29, 2.61]}}, {"charge": "−2", "unpaired_electrons": 1, "carriers": "on or beside the defect", "lowest_of_the_charges_tried_at_fermi_levels": "above 3.49 eV and below 4.93 eV", "formation_energy_in_r2scan_ev": 14.34, "correction_included_in_hse06_ev": 0.83, "bonds_of_the_added_Ir": "O at 1.89, O at 2.00, O at 2.10, O at 2.15 Å", "atoms_with_most_spin": [{"atom": "Ir108", "spin": 0.78}, {"atom": "O59", "spin": 0.13, "from_the_added_atom_angstrom": 1.9, "bonds": "Ir at 1.89, Hf at 1.91 Å"}], "other_minima": [{"uncorrected_energy_over_this_in_hse06_ev": 0.85, "unpaired_electrons": 3}], "unpaired_electrons_tried_in_either_method": [1, 3], "starts": {"HSE06": 2, "r²SCAN": 22}, "largest_force_ev_per_angstrom": 0.042, "relaxed_positions_of_atoms_that_moved_over_0.15_angstrom": {"Hf5": [10.41, 5.7, 10.1], "Hf7": [10.6, 1.56, 5.36], "Hf8": [9.15, 9.02, 10.3], "O21": [7.18, 1.29, 10.52], "O22": [5.8, 9.64, 2.34], "O23": [10.92, 6.51, 11.8], "O24": [10.38, 7.26, 3.0], "O30": [7.36, 4.26, 2.82], "O37": [9.58, 8.7, 0.91], "O38": [0.8, 3.48, 1.23], "O39": [8.77, 10.54, 9.18], "O41": [8.77, 7.02, 9.98], "O44": [4.72, 1.07, 9.76], "O52": [9.57, 2.92, 8.44], "O59": [11.19, 0.11, 1.58], "O65": [5.56, 3.46, 10.45], "O68": [7.81, 10.73, 3.69], "O70": [0.4, 1.8, 8.83], "O71": [9.8, 1.53, 10.65], "O74": [10.98, 3.87, 10.35], "O77": [11.33, 2.31, 3.61], "O78": [10.81, 11.14, 4.56], "O79": [7.43, 8.8, 11.3], "O80": [8.25, 11.08, 1.17], "O81": [11.11, 0.29, 6.98], "O82": [8.72, 1.8, 4.34], "O84": [9.78, 3.81, 2.06], "O85": [7.87, 2.25, 1.26], "O87": [11.41, 4.97, 3.65], "O89": [2.26, 1.03, 2.82], "Si95": [10.69, 7.61, 1.43], "Si96": [8.26, 3.78, 1.55], "Si105": [8.46, 1.25, 11.49], "Ir108": [9.68, -0.35, 2.61]}}, {"charge": "−3", "unpaired_electrons": 2, "carriers": "on or beside the defect", "lowest_of_the_charges_tried_at_fermi_levels": "above 4.93 eV", "formation_energy_in_r2scan_ev": 18.38, "correction_included_in_hse06_ev": 1.69, "bonds_of_the_added_Ir": "O at 1.90, O at 2.02, O at 2.48 Å", "atoms_with_most_spin": [{"atom": "Ir108", "spin": 1.58}, {"atom": "O59", "spin": 0.14, "from_the_added_atom_angstrom": 1.9, "bonds": "Ir at 1.90, Hf at 1.91 Å"}], "other_minima": [{"uncorrected_energy_over_this_in_hse06_ev": 0.2, "unpaired_electrons": 2}], "unpaired_electrons_tried_in_either_method": [0, 2, 4], "starts": {"HSE06": 2, "r²SCAN": 16}, "largest_force_ev_per_angstrom": 0.027, "relaxed_positions_of_atoms_that_moved_over_0.15_angstrom": {"Hf1": [7.56, 9.26, 1.92], "Hf2": [6.79, 6.09, 3.47], "Hf3": [9.76, 10.19, 7.35], "Hf4": [8.01, 3.68, 4.93], "Hf5": [10.53, 5.78, 10.02], "Hf6": [1.79, 8.25, 2.36], "Hf7": [10.64, 1.51, 5.41], "Hf8": [8.99, 8.92, 10.14], "Hf9": [7.22, 6.59, 11.28], "Hf10": [7.45, 0.45, 4.88], "Hf12": [1.0, 1.35, 1.48], "Hf13": [2.57, 6.35, 8.39], "Hf14": [11.4, 7.35, 7.22], "Hf15": [6.01, 5.4, 7.1], "O18": [6.69, 9.6, 6.31], "O19": [5.48, 0.11, 6.08], "O20": [6.14, 5.48, 9.15], "O21": [7.17, 1.5, 10.3], "O22": [5.64, 9.43, 2.24], "O23": [10.96, 6.51, 11.79], "O24": [10.39, 7.32, 2.94], "O25": [0.6, 6.68, 8.77], "O26": [7.0, 7.11, 6.93], "O27": [11.62, 9.34, 6.61], "O28": [9.91, 3.49, 5.94], "O29": [6.56, 2.27, 5.33], "O30": [7.29, 4.05, 2.92], "O33": [4.76, 9.97, 8.28], "O34": [10.16, 5.45, 7.9], "O35": [4.3, 11.18, 3.77], "O36": [11.03, 6.62, 5.43], "O37": [9.48, 8.66, 0.73], "O38": [0.69, 3.3, 1.15], "O39": [8.7, 10.44, 8.98], "O40": [4.22, 6.66, 6.94], "O41": [8.79, 6.84, 9.98], "O44": [4.65, 1.08, 9.76], "O45": [4.11, 9.13, 5.93], "O46": [4.91, 5.87, 3.03], "O47": [1.08, 9.13, 3.93], "O49": [3.25, 7.24, 4.42], "O50": [5.36, 5.95, 11.49], "O51": [6.48, 5.08, 5.16], "O52": [9.69, 2.84, 8.4], "O54": [0.54, 8.49, 0.9], "O55": [7.16, 7.85, 4.38], "O57": [3.1, 9.56, 2.04], "O58": [7.44, 7.07, 1.81], "O59": [11.13, -0.07, 1.74], "O60": [1.93, 7.63, 6.65], "O61": [2.79, 4.63, 4.2], "O65": [5.34, 3.44, 10.62], "O67": [7.83, 4.61, 0.4], "O68": [7.57, 10.61, 3.58], "O70": [0.48, 1.89, 9.02], "O71": [9.76, 1.5, 10.68], "O72": [8.87, 0.2, 6.15], "O73": [10.32, 8.46, 8.59], "O75": [2.52, 1.0, 11.29], "O76": [9.04, 8.68, 6.16], "O77": [11.35, 2.29, 3.62], "O78": [11.08, 11.15, 4.81], "O79": [7.26, 8.63, 11.05], "O80": [7.83, 10.9, 0.73], "O82": [8.78, 1.89, 4.31], "O83": [2.05, 11.17, 5.39], "O84": [9.67, 3.65, 2.02], "O85": [7.76, 2.03, 1.29], "O86": [6.07, 2.53, 8.22], "O87": [11.37, 4.95, 3.46], "O88": [7.88, 4.3, 7.04], "O89": [2.25, 0.94, 2.89], "Si90": [3.39, 7.68, 5.96], "Si91": [7.52, 8.23, 5.92], "Si93": [11.16, 3.58, 2.64], "Si94": [9.45, 4.09, 7.4], "Si95": [10.62, 7.66, 1.35], "Si96": [8.13, 3.58, 1.6], "Si100": [5.18, 10.03, 6.74], "Si101": [5.02, 4.99, 10.25], "Si103": [0.71, 10.26, 4.98], "Si105": [8.33, 1.18, 11.36], "Si106": [3.15, 0.59, 4.15], "Si107": [10.61, 2.48, 9.72], "Ir108": [9.59, -0.58, 2.74]}}]}